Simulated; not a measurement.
{"formula": "Cs2Au2Cd3", "space_group": "C2/m", "property": "Mössbauer parameters", "of": {"nucleus": "197Au"}, "method": {"name": "r²SCAN", "program": "dft", "known_error": "Those of linear gold(I) were 11 to 38% too small, and those of square-planar gold(III) up to 1.9 mm/s off, most of all where the measured one is near zero."}, "notes": ["Spin–orbit coupling is left out, which can move the gradients at and beside Au. In our tests it moved some heavy elements' by next to nothing, and Bi's in Bi₂Se₃ by over half.", "The line was fitted to shifts from −1.47 to +2.45 mm/s, so one outside that range may be further off."], "values": {"sites": {"Au": {"isomer_shift_mm_per_s": null, "quadrupole_splitting_mm_per_s": 2.89, "Vzz_1e21_V_per_m2": 27.1, "asymmetry": 0.19, "Vzz_axis": "at 85° to its shortest bond (to Cd)"}}}, "structure": {"cell": {"a": 13.449, "b": 4.733, "c": 8.659, "beta": 124.45}, "sites": [["Cs", "4i", 0.3629, 0, 0.2311], ["Au", "4i", 0.3829, 0, 0.7993], ["Cd", "2a", 0, 0, 0], ["Cd", "4i", 0.1678, 0, 0.4215]], "relaxed_in": "r²SCAN", "starting_structure": "a calculated one from the Open Quantum Materials Database"}, "ground_state": {"method": "r²SCAN", "program": "dft", "energy_above_hull_meV_per_atom": 3, "magnetic_order": "none"}, "notes_on_the_results": {"notes": ["The parameters are for atoms at rest. Velocities are for the γ ray of 77.3 keV. The splitting has the sign of eQVzz, for the ground level's tabulated quadrupole moment Q of +547 mb (Stone, IAEA, INDC(NDS)-0833, 2021).", "At Au the isomer shift comes out as +3.96 mm/s.", "By Löwdin's projections in the DFT code, Au's d orbitals hold 9.80 electrons, and dxy + dx²−y² − (dxz + dyz)/2 − dz² is −0.02, with z along the axis of Vzz. These counts move charge from anions to cations, so they compare only between sites with like neighbours, and to about 0.03 electron. A positive imbalance makes Vzz more positive, but uneven p orbitals, which aren't counted, often outweigh it.", "The isomer shift is against a source in Pt, from the density at the nucleus by a straight line that is fitted to the measured shifts of 12 sites. It misses those by nearly a fifth of their range, so the shift isn't given as a value."]}, "run_times": {"this_property": ["r²SCAN single point with electric field gradients (7 atoms, 1,728 k-points): 3.0 min on 16 vCPUs (Intel Xeon).", "r²SCAN single point with electric field gradients on a coarser k-mesh as a check (7 atoms, 882 k-points): 66 s on 4 vCPUs (Intel Xeon).", "r²SCAN single point (7 atoms, 432 k-points): 50 s on 16 vCPUs (Intel Xeon).", "Together these used 66 vCPU-minutes."]}}